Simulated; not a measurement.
{"property": "formation energy and charge levels of a defect in a 2D semiconductor or insulator", "host": "monolayer HfS₂ (1T)", "formula": "HfS2", "defect": "P on a site of S beside a vacancy on a site of S in the same plane of atoms", "symbol": "P_S–v_S", "series": ["Atoms on a site of S, beside a vacancy on a site of S in the same plane of atoms, in monolayer HfS₂, with what is put in changing", "Monolayers with P on the site of an anion beside a vacancy on the site of an anion in the same plane of atoms, with the host changing"], "method": "Plane-wave PAW DFT in our DFT code, on a free-standing monolayer that repeats only in its plane, with no symmetry and no vibrations. r²SCAN+rVV10 made 65 rough relaxations in a cell of 36 sites at one k-point, from different sites, remade bonds, random moves and net spins, and from the lowest neutral shapes among 120 relaxations in a learned potential. The search had no starts from the learned potential PET-MAD. In 3,051 other cases its starts gave a neutral form over 0.1 eV (4% of a typical gap) below the other first starts' in 1.0%, and such a form of another defect in 2.4%. That test covered only neutral states. r²SCAN+rVV10 relaxed the lowest few at each charge in the main cell of 108 sites at Γ, and HSE06, which has no dispersion here, relaxed the lowest few of those, and each charge's shape at the next. r²SCAN+rVV10 also tried HSE06's lowest. rev-vdW-DF2 relaxed only r²SCAN+rVV10's lowest, or failing that HSE06's. Each of these three functionals has its own lattice, which is held. Forces were brought under 0.025 eV/Å. The charges from −2 to +2 were tried. The screened hybrid is a single point on HSE06's structure. It is r²SCAN with a share of exact exchange that follows the sheet's calculated screening, from 10% at short range to 100% at long range. Spin–orbit coupling is only in the values that name it, which are single points with any moment along the normal. Each listed charge's lowest state in the main cell was tested by our DFT code's search for lower electronic states. A charged cell is corrected to a lone defect by our own form of the dielectric-slab correction (after Komsa and others, Phys. Rev. X 4, 031044), with r²SCAN+rVV10's static polarisabilities and the far atoms' potentials.", "lab_check_and_known_error": "This kind missed its lab check for levels, sites and ionisation energies, and passed it for the type of doping. The levels were measured by tunnelling in Mo and W dichalcogenides on substrates, while these sheets are free, and are themselves uncertain by 0.1 to 0.35 eV. With spin–orbit shifts added, HSE06's one-electron levels missed 21 measured depths by 0.30 eV on average (14% of the gap, against a mark of 10%), mostly by being shallower, and ordered 87% of clearly different pairs rightly. Its charge transition levels missed 12 by 0.29 eV (15%), the screened hybrid's by 0.27 (14%), and both ordered only 55% rightly. HSE06 had the measured type of doping in 24 of 26 cases, and the site, shape or spin in 10 of 14, some of them measured on thicker crystals, and two hosts' ionisation energies missed by 3% on average. Before doubtful measurements were set aside those were 25 of 29, 10 of 15 and, for three hosts, 6%. No formation energy was checked against a measurement. In r²SCAN+rVV10, and mostly in Mo and W dichalcogenides, a cell about twice as large moved formation energies and levels by 0.02 eV on average (under 1% of the mean energy or gap), though a shallow carrier's can move by 0.2. In that functional VASP repeated 49 formation energies to 0.02 eV on average (0.7% of their mean size), and 99 levels to under 0.01 eV (0.3% of the gap). In 59 cases from across this kind, a search with three times the starts found an HSE06 state that was over 0.1 eV lower (4% of a typical gap) at 10 of 195 charges, by up to 0.85 eV, though at none in a Mo or W dichalcogenide.", "definitions": "A defect counts as named while its guests stay near their sites and no other atom leaves its own by most of a bond. Other defects of the same atoms, such as swaps, weren't searched in full. Charge transition levels are thermodynamic, between the lowest shapes and spins found at each charge, and include the weakly screened energy of charging a sheet in vacuum. Of the band gaps, only the screened hybrid's and G₀W₀'s have that energy too, so a level just beyond another method's edge (a negative depth) can be inside a free sheet's gap. The screened hybrid's depths can be a few tenths of an eV too large, as its gap is mostly wider than G₀W₀'s and lacks spin–orbit coupling. A substrate or a dielectric would narrow the gap, and make donors and acceptors shallower. A carrier spreads over the cell if its mean weight on the outer half of the atoms is over 60% of that on all. A charge that is only such a carrier isn't counted, and a method that doesn't hold a charge has no value for its levels. A defect that is positive at mid-gap acts as a donor, and one that is negative as an acceptor, while a neutral one may still be a deep trap. There two charges are given where a level lies within 0.1 eV, and a neutral defect's spread carrier counts as given up. The screening length is 2π times the in-plane polarisability. One-electron levels are Kohn–Sham eigenvalues above that method's valence band, aligned by the far atoms with no charge correction. They're among the ten bands on either side of the last filled one, less those that spread over the cell. Without spin or spin–orbit coupling each holds two electrons. HSE06's solid reservoirs have r²SCAN+rVV10's cells, which are scaled to its own minimum unless they hold layers, chains or molecules. In a limit that is rich in one of the host's elements, the monolayer sets the other's, and no further compound is considered. A method in which the monolayer is unstable against its elements has no such limits. Heights count from the bent sheet, and nearest atoms are in Å from the defect's middle, with z along the normal. Moments are Hirshfeld's. A small v is a vacancy.", "notes": ["At the charge -2, r²SCAN+rVV10 didn't hold a further electron at the defect.", "The charge +3 wasn't tried, and may be stable too.", "In the screened hybrid the charge -1 is stable over less than 0.15 eV, which is within the method's error."], "host_values": {"lattice_constants_Å": {"HSE06": [3.649], "r²SCAN+rVV10": [3.633], "rev-vdW-DF2": [3.629]}, "bonds_in_HSE06_Å": {"Hf–S": [2.55]}, "band_gap_eV": {"HSE06": 2.18, "screened hybrid": 3.05, "r²SCAN+rVV10": 1.63, "rev-vdW-DF2": 1.22, "r²SCAN+rVV10 with spin–orbit coupling": 1.56, "G₀W₀ from r²SCAN, on HSE06's structure": 3.04}, "valence_band_from_the_vacuum_eV": {"HSE06": -7.06, "screened hybrid": -7.5, "r²SCAN+rVV10": -6.71, "rev-vdW-DF2": -6.52, "r²SCAN+rVV10 with spin–orbit coupling": -6.64}, "static_screening_length_in_r²SCAN+rVV10_Å": 101.8, "carriers_trapped_by_the_perfect_sheet": {"about": "In the same cells and methods, the sheet with no defect was searched for a pair of holes or of electrons that traps itself, from joined atoms and broken bonds, and in HSE06 for a single carrier, from a few distortions. A positive depth means that they are lower trapped than in the band, and a negative one that the state is metastable. No barrier to trapping was calculated, and none of this was checked against a measurement.", "states": [{"carriers": "two holes", "structure_in_HSE06": "Of the host's atoms, these have drawn together: S–S from 3.65 to 2.09 Å. Of the host's atoms, these have drawn apart: Hf–S from 2.55 to 3.66 Å (×2). The sheet bends by 0.2 Å across the cell.", "transition": "(+2/0)", "above_the_valence_band_eV": {"HSE06": -0.27, "screened hybrid": 0.06, "r²SCAN+rVV10": -0.7}}]}, "formation_energy_eV_per_formula_unit": {"HSE06": -5.32, "r²SCAN+rVV10": -5.21, "rev-vdW-DF2": -4.72}}, "formation_energy_when_neutral_eV": {"caution": "Some of these results are doubtful; see the notes after them.", "from black P and α-S": {"HSE06": 5.52, "r²SCAN+rVV10": 5.58, "rev-vdW-DF2": 5.01}, "on the two limits": "They are lower bounds, since a guest's own compounds with the host's elements may form first, which can raise them by several eV.", "Hf-rich, with P from black P": {"HSE06": 0.2, "r²SCAN+rVV10": 0.37, "rev-vdW-DF2": 0.29}, "S-rich, with P from black P": {"HSE06": 5.52, "r²SCAN+rVV10": 5.58, "rev-vdW-DF2": 5.01}, "notes_on_the_results": {"caution": ["A carrier spreads over the cell, so this value depends on the cell's size. In r²SCAN+rVV10 it moves by +0.15 eV from Γ to the zone's boundary."]}}, "energy_to_part_it_into_its_two_neutral_defects_eV": {"HSE06": 1.63, "r²SCAN+rVV10": 1.44, "rev-vdW-DF2": 1.17}, "charge_with_the_Fermi_level_at_mid_gap": {"HSE06": "+1", "screened hybrid": "+1", "r²SCAN+rVV10": "+1", "rev-vdW-DF2": "+1"}, "charges_stable_within_the_gap": {"HSE06": [1, 0], "screened hybrid": [2, 1, 0, -1]}, "charge_transition_levels": [{"transition": "(+2/+1)", "from_the_vacuum_eV": {"HSE06": -7.07, "screened hybrid": -7.09, "r²SCAN+rVV10": -7.03, "rev-vdW-DF2": -7.0, "r²SCAN+rVV10 with spin–orbit coupling": -7.03}, "above_the_valence_band_eV": {"HSE06": -0.01, "screened hybrid": 0.4, "r²SCAN+rVV10": -0.32, "rev-vdW-DF2": -0.48, "r²SCAN+rVV10 with spin–orbit coupling": -0.39}, "below_the_conduction_band_eV": {"HSE06": 2.19, "screened hybrid": 2.65, "r²SCAN+rVV10": 1.95, "rev-vdW-DF2": 1.71, "r²SCAN+rVV10 with spin–orbit coupling": 1.95}}, {"transition": "(+1/0)", "caution": "Some of these results are doubtful; see the notes after them.", "from_the_vacuum_eV": {"HSE06": -5.14, "screened hybrid": -5.11, "r²SCAN+rVV10": -5.31, "rev-vdW-DF2": -5.51, "r²SCAN+rVV10 with spin–orbit coupling": -5.3}, "above_the_valence_band_eV": {"HSE06": 1.92, "screened hybrid": 2.38, "r²SCAN+rVV10": 1.4, "rev-vdW-DF2": 1.01, "r²SCAN+rVV10 with spin–orbit coupling": 1.34}, "below_the_conduction_band_eV": {"HSE06": 0.26, "screened hybrid": 0.67, "r²SCAN+rVV10": 0.22, "rev-vdW-DF2": 0.21, "r²SCAN+rVV10 with spin–orbit coupling": 0.22}, "notes_on_the_results": {"caution": ["A carrier spreads over the cell, so this is a shallow, band-like level whose depth is mostly set by the cell's size, above all in the screened hybrid. In r²SCAN+rVV10 it moves by +0.08 eV from Γ to the zone's boundary."]}}, {"transition": "(0/-1)", "caution": "Some of these results are doubtful; see the notes after them.", "from_the_vacuum_eV": {"HSE06": -4.39, "screened hybrid": -4.48, "r²SCAN+rVV10": -4.36, "r²SCAN+rVV10 with spin–orbit coupling": -4.37}, "above_the_valence_band_eV": {"HSE06": 2.66, "screened hybrid": 3.02, "r²SCAN+rVV10": 2.34, "r²SCAN+rVV10 with spin–orbit coupling": 2.27}, "below_the_conduction_band_eV": {"HSE06": -0.48, "screened hybrid": 0.04, "r²SCAN+rVV10": -0.72, "r²SCAN+rVV10 with spin–orbit coupling": -0.71}, "notes_on_the_results": {"caution": ["A carrier spreads over the cell at one of the two charges, so this value depends on the cell's size. In r²SCAN+rVV10 it moves by -0.08 eV from Γ to the zone's boundary. At the charge -1 the carrier is lower when spread over the cell in HSE06 and r²SCAN+rVV10, where a higher state that holds it is counted."]}}], "agreement_of_the_methods": "HSE06, r²SCAN+rVV10 and rev-vdW-DF2 agree on the sign of the formation energy from the elements, and span 0.57 eV, or 10% of the largest. HSE06, screened hybrid, r²SCAN+rVV10 and rev-vdW-DF2 agree on its charge at mid-gap. From the vacuum, the 4 functionals' (+2/+1) levels span 0.09 eV, or 4% of HSE06's gap. From the vacuum, the 4 functionals' (+1/0) levels span 0.40 eV, or 18% of HSE06's gap. From the vacuum, the 3 functionals' (0/-1) levels span 0.12 eV, or 5% of HSE06's gap.", "states": [{"charge": 2, "method": "HSE06", "net_spin_μB": 1, "structure": "One P lies 0.08 Å inwards and 0.18 Å sideways from a site of S, with 3 Hf at 2.54, 2.61 and 2.63 Å. A site of S is empty, and around it Hf–Hf is 4.19, 4.21 and 4.24 Å, against 3.65 Å in the perfect sheet. The two sites are 3.65 Å apart, in one plane of atoms. The sheet bends by 0.2 Å across the cell.", "largest_moments_μB": ["P 0.59", "Hf 0.08", "S 0.08", "S 0.06"], "Bader_charges_e": ["P -0.99"], "one_electron_levels_in_the_gap_eV": {"HSE06": ["1.18: down, empty, 46% on P, 32% on S, 22% on Hf"], "r²SCAN+rVV10 with spin–orbit coupling": ["0.54: empty"]}, "charge_correction_eV": 1.89, "nearest_atoms": ["P 0.83 -1.55 1.21", "Hf -0.87 -0.88 -0.56", "Hf 2.87 -0.52 -0.06", "Hf 1.02 -3.83 -0.09", "Hf 1.28 2.76 -0.40", "Hf -2.93 2.76 -0.45", "S -2.55 -1.57 1.15", "S 0.98 0.52 -1.52", "S 2.81 -2.64 -1.45", "S -4.38 1.59 1.20", "S -2.66 4.59 1.22", "S 0.99 4.61 1.25", "S 2.74 1.64 1.29", "S -0.81 3.58 -1.54", "S -0.85 -4.74 1.35", "S 4.62 -1.59 1.41", "S 2.80 -4.77 1.40", "S -0.84 -2.93 -1.75", "S -2.65 0.55 -1.62"]}, {"charge": 1, "method": "HSE06", "net_spin_μB": 0, "structure": "One P lies 0.13 Å sideways from a site of S, with 3 Hf at 2.48, 2.52 and 2.54 Å. A site of S is empty, and around it Hf–Hf is 4.17 and 4.21 (×2) Å, against 3.65 Å in the perfect sheet. The two sites are 3.65 Å apart, in one plane of atoms. The sheet bends by 0.2 Å across the cell.", "Bader_charges_e": ["P -1.30"], "one_electron_levels_in_the_gap_eV": {"HSE06": ["0.12: filled, 51% on S, 33% on P, 16% on Hf"], "r²SCAN+rVV10 with spin–orbit coupling": ["0.04 (×2): filled"]}, "charge_correction_eV": 0.47, "nearest_atoms": ["P 0.86 -1.55 1.41", "Hf 2.71 -0.60 -0.01", "Hf -0.82 -0.88 -0.30", "Hf 1.02 -3.73 0.12", "Hf -2.95 2.75 -0.41", "Hf 1.25 2.74 -0.40", "S -2.64 -1.57 1.29", "S -2.61 0.53 -1.49", "S -2.69 4.60 1.25", "S 2.80 -2.71 -1.42", "S 0.97 4.60 1.25", "S 0.92 0.53 -1.50", "S -4.43 1.61 1.25", "S 2.72 1.65 1.27", "S -0.85 3.59 -1.52", "S 4.61 -1.58 1.41", "S -0.84 -2.89 -1.55", "S 2.83 -4.79 1.49", "S -0.89 -4.79 1.47"]}, {"charge": 0, "method": "HSE06", "net_spin_μB": 1, "structure": "One P lies 0.13 Å sideways from a site of S, with 3 Hf at 2.48, 2.52 and 2.54 Å. A site of S is empty, and around it Hf–Hf is 4.18 and 4.21 (×2) Å, against 3.65 Å in the perfect sheet. The two sites are 3.65 Å apart, in one plane of atoms. The sheet bends by 0.1 Å across the cell.", "Bader_charges_e": ["P -1.32"], "electrons_spread_over_the_cell": 1, "one_electron_levels_in_the_gap_eV": {"HSE06": ["0.09: up, filled, 53% on S, 31% on P, 16% on Hf", "0.09: down, filled, 53% on S, 31% on P, 16% on Hf"], "r²SCAN+rVV10 with spin–orbit coupling": ["0.01 (×2): filled"]}, "nearest_atoms": ["P 0.86 -1.55 1.40", "Hf -0.82 -0.88 -0.30", "Hf 2.71 -0.60 -0.01", "Hf 1.02 -3.73 0.11", "Hf -2.96 2.76 -0.38", "Hf 1.25 2.75 -0.38", "S -2.64 -1.58 1.29", "S -2.61 0.54 -1.48", "S -0.86 3.59 -1.49", "S 0.92 0.54 -1.50", "S -2.69 4.61 1.28", "S 0.98 4.61 1.27", "S 2.80 -2.71 -1.43", "S -4.44 1.61 1.27", "S 2.73 1.64 1.28", "S 4.61 -1.58 1.40", "S -0.84 -2.88 -1.57", "S 2.83 -4.79 1.49", "S -0.89 -4.79 1.46"], "next_states_found": [{"higher_by_eV": {"HSE06": 0.16}, "net_spin_μB": 1, "structure": "One P lies 0.06 Å outwards and 0.14 Å sideways from a site of S, with 3 Hf at 2.49 and 2.52 (×2) Å. A site of S is empty, and around it Hf–Hf is 3.86 (×2) and 3.90 Å, against 3.65 Å in the perfect sheet. The two sites are 3.65 Å apart, in one plane of atoms. The sheet bends by 0.2 Å across the cell."}]}, {"charge": -1, "method": "HSE06", "net_spin_μB": 0, "structure": "One P lies 0.09 Å outwards and 0.14 Å sideways from a site of S, with 3 Hf at 2.52 Å. A site of S is empty, and around it Hf–Hf is 3.53, 3.55 and 3.58 Å, against 3.65 Å in the perfect sheet. The two sites are 3.65 Å apart, in one plane of atoms.", "Bader_charges_e": ["P -1.33"], "one_electron_levels_in_the_gap_eV": {"HSE06": ["0.03: filled, 64% on S, 23% on P, 13% on Hf", "0.08: filled, 56% on S, 29% on P, 15% on Hf", "0.15: filled, 60% on S, 25% on P, 14% on Hf", "1.63: filled, 69% on Hf, 30% on S"], "r²SCAN+rVV10 with spin–orbit coupling": ["1.46 (×2): filled"]}, "charge_correction_eV": 0.47, "nearest_atoms": ["P 0.87 -1.53 1.49", "Hf 0.95 -3.63 0.11", "Hf 2.70 -0.60 0.04", "Hf -0.82 -0.56 -0.11", "Hf 0.90 2.53 -0.18", "Hf -2.63 2.53 -0.22", "S 2.78 -2.71 -1.40", "S -2.66 4.59 1.32", "S -4.42 1.54 1.31", "S -2.69 -1.56 1.36", "S 0.91 4.61 1.35", "S 2.70 1.60 1.37", "S -0.87 -2.70 -1.47", "S 1.02 0.45 -1.55", "S 2.79 -4.80 1.48", "S 4.62 -1.61 1.45", "S -0.91 -4.79 1.46", "S -2.73 0.43 -1.59", "S -0.85 3.70 -1.60"]}], "lowest_neutral_shapes_of_the_search": [{"method": "r²SCAN+rVV10, roughly, in the small cell", "above_the_lowest_eV": 0.0, "net_spin_μB": 1, "structure": "One P lies 0.06 Å outwards and 0.11 Å sideways from a site of S, with 3 Hf at 2.50 (×2) and 2.53 Å. A site of S is empty, and around it Hf–Hf is 4.16 and 4.19 (×2) Å, against 3.63 Å in the perfect sheet. The two sites are 3.62 Å apart, in one plane of atoms."}, {"method": "r²SCAN+rVV10, roughly, in the small cell", "above_the_lowest_eV": 0.02, "net_spin_μB": 1, "structure": "One P lies 0.07 Å outwards and 0.11 Å sideways from a site of S, with 3 Hf at 2.50 (×2) and 2.52 Å. A site of S is empty, and around it Hf–Hf is 3.83 (×2) and 3.87 Å, against 3.63 Å in the perfect sheet. The two sites are 3.64 Å apart, in one plane of atoms."}], "run_times": ["r²SCAN+rVV10 single point in our DFT code (36 atoms): 14 s on 4 vCPUs (AMD EPYC).", "r²SCAN+rVV10 rough relaxations of the search, up to eight in turn, in our DFT code, 16 runs (35 atoms): 36 to 1,379 s each on 4 vCPUs (AMD EPYC 9755).", "relaxations with a learned potential, and not DFT (35 atoms): 8 s on one shared H100.", "r²SCAN+rVV10 single point in our DFT code, 6 runs (107 to 108 atoms): 43 to 245 s each on 16 vCPUs (AMD EPYC, AMD EPYC 9755).", "r²SCAN+rVV10 relaxation in our DFT code, 7 runs (107 atoms): 163 to 460 s each on 16 vCPUs (AMD EPYC 9755).", "HSE06 single point in our DFT code (108 atoms): 17 s on one H200.", "HSE06 relaxation in our DFT code, 6 runs (107 atoms): 13 to 23 s each on one H100.", "HSE06 search for a lower electronic state in our DFT code, 4 runs (107 atoms): 36 to 61 s each on one H100.", "r²SCAN+rVV10 search for a lower electronic state in our DFT code, 4 runs (107 atoms): 449 to 1,598 s each on 16 vCPUs (AMD EPYC 9755).", "screened hybrid single point in our DFT code (108 atoms): 38 s on one H200.", "screened hybrid single point with a search for a lower electronic state in our DFT code, 4 runs (107 atoms): 43 to 132 s each on one H100.", "rev-vdW-DF2 single point in our DFT code (108 atoms): 30 s on 16 vCPUs (AMD EPYC).", "rev-vdW-DF2 relaxation with a search for a lower electronic state in our DFT code, 4 runs (107 atoms): 142 to 366 s each on 16 vCPUs (AMD EPYC 9755).", "r²SCAN+rVV10 spin–orbit single point in our DFT code (108 atoms): 22 s on one H100.", "r²SCAN+rVV10 spin–orbit single point with a search for a lower electronic state in our DFT code, 4 runs (107 atoms): 20 to 35 s each on one H100."]}